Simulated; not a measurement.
{"formula": "SrPtIn2", "space_group": "Cmcm", "property": "plasma frequency and Fermi velocity", "method": {"name": "r²SCAN", "program": "The DFT code and BoltzTraP2 26.3.1", "known_error": "In our tests on 28 metals, its plasma frequencies missed the measured ones by 13% in the median and were mostly too high, most of all in the magnets Fe and FeSn, at 1.7 and 2.6 times the measured."}, "notes": ["BoltzTraP2 interpolated the bands from 460 irreducible k-points. The sums over the Fermi surface are at 300 K, without spin–orbit coupling. The plasma frequency is Drude's, unscreened. All electrons are taken to have one mean free path λ, which isn't calculated. Correlations that make electrons heavier are left out."], "values": {"plasma_frequency_eV": 4.23, "rms_fermi_velocity_1e5_m_per_s": 6.4, "resistivity_times_mean_free_path_1e-16_ohm_m2": 19.0, "lowest_plasma_frequency_eV": 3.39, "highest_plasma_frequency_eV": 4.89, "resistivity_times_mean_free_path_along_best_axis_1e-16_ohm_m2": 14.9, "resistivity_times_mean_free_path_along_worst_axis_1e-16_ohm_m2": 26.6}, "structure": {"cell": {"a": 4.492, "b": 11.007, "c": 7.953}, "sites": [["Sr", "4c", 0, 0.0606, 0.25], ["Pt", "4c", 0, 0.7796, 0.25], ["In", "8f", 0, 0.3469, 0.0542]], "relaxed_in": "r²SCAN", "starting_structure": "a calculated one from the Materials Project"}, "ground_state": {"method": "r²SCAN", "program": "dft", "energy_above_hull_meV_per_atom": 0, "magnetic_order": "none"}, "notes_on_the_results": {"notes": ["The plasma frequency is 4.89 eV along c, 4.28 along a and 3.39 along b, with a root mean square of 4.23.", "The resistivity times λ is 14.9 × 10⁻¹⁶ Ω m² along c, 18.8 along a and 26.6 along b, with a harmonic mean of 19.0."]}, "run_times": {"this_property": ["r²SCAN single point with band energies (8 atoms, 240 k-points, bands at 88 k-points): 14 s on 4 vCPUs (AMD EPYC).", "r²SCAN single point with band energies, 4 runs (8 atoms, 240 k-points): from 11 s (bands at 201 k-points) to 25 s (bands at 320 k-points) on 16 vCPUs, summing to 71 s.", "BoltzTraP2, band interpolation and Boltzmann transport, 3 runs (8 atoms, 5 bands): from 6 s (88 irreducible k-points) to 9 s (460 irreducible k-points) on 4 vCPUs (AMD EPYC), summing to 22 s.", "Together these used 21 vCPU-minutes."]}}